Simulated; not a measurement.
{"material": "amorphous SiO₂/largely crystalline HfO₂ with an oxide layer of 50% Bi and 50% Sc, at 3.6×10¹⁴ cations/cm²", "family": "thinner and thicker dipole layers between amorphous silica and largely crystalline hafnia", "design": {"dopant": "Sc", "codopant": "Bi", "share": 50, "cations": 4}, "added_cations_1e14_per_cm2": {"Bi": 1.81, "Sc": 1.81}, "method": "Learned potentials made this structure. NEP89 quenched the two films, and PET-MAD relaxed them, and then, with every mass set to 25 u, melted the middle of the stack at 5000 K, held it at 3200 K for 4.5 ps, cooled it to 1400 K in 9 ps and then to 100 K, and relaxed it. r²SCAN at 500 eV (PAW, Γ point, dipole correction) then relaxed it for up to 12 steps, towards 0.12 eV/Å. Atoms tagged 0 stayed where the potentials put them, and those tagged 2 moved as one body. The undoped stacks' and crystalline oxides' values were calculated beforehand in the DFT code, with the same PAW files. A threshold shift is the vacuum step of a blank, which is the same stack with a layer of HfO₂, less this stack's. The blank's layer has as many cations as this one. What HSE06 adds to the blank is taken from a blank with eight. No cell was tested for whether bonds still join the silica to the hafnia.", "check_against_measurements": "At this dose the method failed its check. With La, Al and Y, mean shifts from the blank were 0.165 V off, where predicting no shift gives 0.166, though the three came out in the measured order. From the stack with no layer, which wasn't the check's zero, they were 0.05 V off. The measured values were interpolated or scaled from other doses, and the other elements and quantities are unchecked at this one. No measured shift was compared for Bi. Measured with Sc alone, in other stacks: −0.05 V for a whole film of its oxide, with fixed charge taken out (Adachi et al., ECS Transactions 11(4), 157, 2007).", "limits": "There is no silicon channel, gate metal or fixed charge, and the layer was put at the interface by hand. The potentials have no explicit long-range electrostatics. PET-MAD's energies favour large dipoles more than r²SCAN's do, so it probably exaggerates differences between layers. The slab's free faces can set its gap. The melt's height is fixed by an assumed volume for each oxide, which the added thickness mostly repeats.", "note": "This is one small glass. Its step scatters from glass to glass by 0.6 to 1.2 V, depending on the layer, so only the mean of many is a prediction. A state's shares are as the DFT code divides it among the atoms, and another division would give other shares.", "zero_of_the_shifts": "The blank only adds HfO₂ to HfO₂, which should shift nothing, yet its vacuum step lies 0.21 ± 0.05 V from that of the stack with no layer, for an unknown cause. So the zero of these shifts is unsure by about that much, and those from the blank were mostly more negative than the measured ones.", "threshold_shift_of_all_cells_V": {"mean": -0.332, "standard_error": 0.062, "cells": 126, "mean_from_the_stack_with_no_layer": -0.119}, "r2SCAN": {"vacuum_step_hafnia_less_silica_eV": -1.722, "slab_gap_eV": 3.863, "highest_filled_state_shares": {"O": 0.95, "Si": 0.0, "Hf": 0.04, "Bi": 0.01, "Sc": 0.0}, "lowest_empty_state_shares": {"O": 0.38, "Si": 0.0, "Hf": 0.59, "Bi": 0.0, "Sc": 0.03}, "threshold_shift_V": 0.331, "largest_force_left_eV_per_angstrom": 0.052, "dopants": {"Bi": {"effective_coordination_number": 3.19, "oxygen_bond_angstrom": 2.149, "share_of_its_oxygens_on_Si": 0.14, "share_of_its_oxygens_on_Hf": 0.86}, "Sc": {"effective_coordination_number": 4.99, "oxygen_bond_angstrom": 2.116, "share_of_its_oxygens_on_Si": 0.33, "share_of_its_oxygens_on_Hf": 0.67}}, "Si_O_Si_bridges": 44, "oxygens_on_one_Si": 8, "O_O_bonds": 0}, "structure_from_the_learned_potentials": {"cell_angstrom": [10.5, 10.5, 28.0], "elements": "O O O O O O O O O O Si O O Si O Si O Si Si Si O O Si O Si Si O O O O O O O O O Si Si Si Si O O O O Si Si Si Si O O O O O O Si O Si Si Si O Si Si O O O Si O O O O O O O O O Hf O O Hf O O O O Hf Hf O Hf Hf O O O O O O O Hf Hf Hf O O O Hf O O O O Hf O O O O O Hf Hf O O O O Hf O O O Hf Hf O O Hf Hf O O O Hf O Hf O O Hf Hf O Hf O Hf O O O O Bi Sc O O Sc O Bi O O", "tags": "1111110101100110011011001100011111101000000011001010110101000101010000002122121222221111211211111221122111122212122222112121221122222111112122111111111111", "positions_angstrom": [[1.94, 5.591, 12.058], [4.306, 6.538, 13.283], [9.48, 10.122, 11.087], [1.174, 0.603, 10.272], [9.955, 5.272, 11.251], [0.947, 9.798, 17.165], [4.453, 9.65, 6.904], [7.723, 8.737, 12.386], [8.537, 1.467, 6.455], [8.307, 7.112, 10.445], [3.568, 5.597, 12.129], [7.376, 3.233, 5.142], [0.946, 4.693, 7.144], [3.705, 2.537, 12.559], [5.73, 0.125, 10.725], [6.876, 3.673, 9.066], [5.668, 2.308, 6.667], [5.855, 0.509, 12.311], [1.633, 2.159, 10.474], [7.638, 4.477, 6.183], [7.614, 4.606, 10.146], [6.978, 2.114, 9.528], [7.037, 1.801, 5.928], [3.736, 7.984, 8.963], [5.596, 4.086, 15.658], [10.357, 10.307, 9.726], [4.227, 7.091, 6.556], [0.634, 2.072, 6.736], [2.06, 8.692, 7.037], [5.144, 9.923, 13.259], [4.018, 4.118, 12.46], [4.097, 6.028, 10.658], [7.468, 0.771, 12.536], [0.782, 3.08, 11.523], [6.277, 7.821, 14.717], [10.15, 5.696, 7.168], [5.88, 6.524, 13.809], [1.544, 3.213, 7.473], [5.978, 0.838, 9.314], [6.539, 0.26, 5.55], [0.088, 8.867, 8.87], [5.784, 6.479, 8.533], [7.687, 3.846, 7.681], [4.573, 2.698, 7.793], [7.162, 7.56, 11.469], [4.85, 7.093, 9.721], [0.469, 8.68, 7.288], [9.09, 5.178, 6.043], [9.258, 10.035, 13.936], [5.279, 3.87, 8.708], [5.197, 1.936, 12.623], [10.352, 9.984, 6.512], [3.108, 2.098, 11.099], [8.591, 10.105, 12.458], [9.738, 0.863, 8.642], [0.635, 4.594, 12.123], [5.798, 6.813, 6.926], [8.879, 5.644, 10.124], [4.536, 1.378, 8.749], [9.944, 0.983, 7.042], [3.575, 8.362, 7.374], [10.376, 4.712, 16.635], [6.461, 5.6, 6.096], [6.814, 6.365, 12.501], [6.073, 9.755, 6.767], [2.694, 2.078, 13.727], [9.519, 5.755, 8.661], [6.605, 8.215, 6.615], [3.15, 3.108, 7.132], [6.627, 10.364, 8.183], [1.504, 2.949, 9.061], [10.481, 7.232, 6.771], [4.683, 1.284, 21.04], [7.884, 7.948, 17.062], [1.18, 8.005, 22.43], [1.178, 9.259, 20.847], [6.263, 10.386, 15.962], [6.429, 5.42, 21.33], [4.332, 3.382, 15.063], [1.183, 6.534, 21.042], [6.429, 4.046, 22.8], [8.177, 9.261, 20.847], [9.93, 5.422, 21.33], [4.682, 2.753, 22.432], [4.85, 7.899, 17.062], [1.21, 4.356, 18.405], [10.406, 1.099, 17.62], [0.753, 1.932, 15.837], [8.18, 6.536, 21.04], [9.806, 7.933, 18.791], [4.234, 2.261, 17.518], [1.183, 4.008, 20.85], [6.4, 0.021, 18.932], [1.187, 6.736, 17.767], [3.08, 6.462, 17.058], [1.316, 8.693, 18.839], [2.928, 2.121, 15.745], [2.932, 1.606, 22.857], [2.93, 4.047, 22.808], [6.717, 3.031, 16.132], [8.104, 4.038, 18.718], [9.925, 1.607, 22.857], [2.932, 6.857, 22.858], [6.356, 5.246, 19.207], [9.876, 5.065, 19.178], [6.397, 6.684, 17.672], [2.464, 4.528, 16.779], [6.43, 9.297, 22.805], [8.18, 1.289, 21.031], [4.68, 6.536, 21.038], [2.931, 10.213, 19.198], [9.928, 0.171, 21.331], [4.708, 3.751, 18.689], [6.429, 6.855, 22.857], [9.93, 6.857, 22.856], [4.686, 9.26, 20.845], [4.677, 4.008, 20.849], [2.93, 0.171, 21.33], [3.046, 5.006, 19.185], [5.07, 5.074, 16.999], [1.179, 1.284, 21.047], [4.619, 9.161, 18.772], [4.682, 8.005, 22.43], [9.912, 10.478, 19.259], [2.93, 9.298, 22.799], [8.18, 2.755, 22.426], [6.853, 1.36, 17.297], [8.773, 2.387, 17.725], [8.18, 4.013, 20.844], [6.435, 1.604, 22.854], [8.179, 8.006, 22.431], [9.928, 4.049, 22.801], [6.432, 0.168, 21.329], [1.075, 2.426, 18.453], [8.532, 10.484, 17.044], [9.709, 6.643, 17.131], [8.2, 9.195, 18.73], [6.432, 7.991, 19.159], [1.18, 2.757, 22.434], [6.486, 2.737, 18.862], [2.931, 5.419, 21.334], [9.925, 9.298, 22.802], [3.123, 7.73, 18.808], [2.658, 7.714, 15.576], [6.236, 5.216, 14.708], [9.794, 3.398, 15.116], [4.754, 9.377, 15.089], [0.264, 4.503, 13.686], [5.83, 7.96, 10.66], [7.995, 9.154, 15.349], [3.285, 0.149, 15.706], [1.207, 9.182, 15.102], [9.962, 7.884, 15.592], [7.981, 5.443, 17.25]]}, "structure_after_r2SCAN": {"cell_angstrom": [10.5, 10.5, 28.0], "elements": "O O O O O O O O O O Si O O Si O Si O Si Si Si O O Si O Si Si O O O O O O O O O Si Si Si Si O O O O Si Si Si Si O O O O O O Si O Si Si Si O Si Si O O O Si O O O O O O O O O Hf O O Hf O O O O Hf Hf O Hf Hf O O O O O O O Hf Hf Hf O O O Hf O O O O Hf O O O O O Hf Hf O O O O Hf O O O Hf Hf O O Hf Hf O O O Hf O Hf O O Hf Hf O Hf O Hf O O O O Bi Sc O O Sc O Bi O O", "tags": "1111110101100110011011001100011111101000000011001010110101000101010000002122121222221111211211111221122111122212122222112121221122222111112122111111111111", "positions_angstrom": [[1.924, 5.498, 12.028], [4.308, 6.355, 13.204], [9.394, 10.046, 11.039], [1.121, 0.561, 10.291], [9.948, 5.254, 11.234], [0.849, 9.457, 16.889], [4.453, 9.65, 6.904], [7.741, 8.588, 12.478], [8.537, 1.467, 6.455], [8.314, 7.119, 10.426], [3.546, 5.459, 12.036], [7.376, 3.233, 5.142], [0.946, 4.693, 7.144], [3.656, 2.4, 12.49], [5.738, 0.044, 10.676], [6.876, 3.673, 9.066], [5.668, 2.308, 6.667], [5.81, 0.345, 12.272], [1.609, 2.109, 10.443], [7.638, 4.477, 6.183], [7.61, 4.61, 10.142], [6.971, 2.115, 9.547], [7.037, 1.801, 5.928], [3.736, 7.984, 8.963], [5.552, 3.749, 15.424], [10.318, 10.282, 9.715], [4.227, 7.091, 6.556], [0.634, 2.072, 6.736], [2.06, 8.692, 7.037], [5.142, 9.665, 13.126], [4.0, 3.975, 12.338], [4.059, 5.96, 10.587], [7.412, 0.624, 12.55], [0.751, 3.019, 11.493], [6.252, 7.491, 14.646], [10.15, 5.696, 7.168], [5.878, 6.244, 13.684], [1.544, 3.213, 7.473], [5.978, 0.838, 9.314], [6.539, 0.26, 5.55], [0.088, 8.867, 8.87], [5.784, 6.479, 8.533], [7.687, 3.846, 7.681], [4.573, 2.698, 7.793], [7.154, 7.478, 11.465], [4.832, 7.066, 9.714], [0.469, 8.68, 7.288], [9.09, 5.178, 6.043], [9.28, 9.938, 13.895], [5.279, 3.87, 8.708], [5.118, 1.741, 12.622], [10.352, 9.984, 6.512], [3.099, 2.003, 11.007], [8.572, 10.001, 12.442], [9.738, 0.863, 8.642], [0.605, 4.526, 12.092], [5.798, 6.813, 6.926], [8.875, 5.642, 10.113], [4.536, 1.378, 8.749], [9.944, 0.983, 7.042], [3.575, 8.362, 7.374], [10.277, 4.351, 16.437], [6.461, 5.6, 6.096], [6.84, 6.194, 12.394], [6.073, 9.755, 6.767], [2.545, 1.926, 13.562], [9.519, 5.755, 8.661], [6.605, 8.215, 6.615], [3.15, 3.108, 7.132], [6.627, 10.364, 8.183], [1.504, 2.949, 9.061], [10.481, 7.232, 6.771], [4.609, 0.926, 20.78], [7.831, 7.626, 16.826], [1.107, 7.647, 22.17], [1.104, 8.9, 20.587], [6.146, 10.028, 15.815], [6.356, 5.062, 21.07], [4.28, 3.052, 14.843], [1.109, 6.175, 20.782], [6.355, 3.687, 22.54], [8.103, 8.902, 20.587], [9.856, 5.064, 21.07], [4.608, 2.395, 22.172], [4.736, 7.552, 16.823], [1.123, 4.001, 18.154], [10.32, 0.766, 17.356], [0.647, 1.607, 15.595], [8.106, 6.178, 20.78], [9.731, 7.582, 18.532], [4.174, 1.932, 17.292], [1.11, 3.649, 20.59], [6.333, -0.314, 18.723], [1.104, 6.397, 17.489], [2.988, 6.13, 16.79], [1.222, 8.357, 18.576], [2.826, 1.861, 15.566], [2.858, 1.247, 22.598], [2.856, 3.688, 22.548], [6.665, 2.688, 15.898], [8.035, 3.714, 18.451], [9.852, 1.249, 22.597], [2.858, 6.499, 22.598], [6.287, 4.923, 18.941], [9.799, 4.722, 18.936], [6.323, 6.367, 17.388], [2.379, 4.154, 16.519], [6.356, 8.939, 22.545], [8.107, 0.93, 20.772], [4.607, 6.177, 20.778], [2.854, 9.87, 18.936], [9.854, -0.187, 21.071], [4.644, 3.43, 18.444], [6.355, 6.496, 22.597], [9.856, 6.498, 22.596], [4.612, 8.902, 20.585], [4.604, 3.65, 20.589], [2.856, -0.187, 21.07], [2.966, 4.662, 18.918], [5.005, 4.734, 16.741], [1.106, 0.925, 20.787], [4.53, 8.81, 18.522], [4.608, 7.646, 22.17], [9.87, 10.118, 18.997], [2.857, 8.94, 22.539], [8.106, 2.397, 22.166], [6.772, 1.024, 17.083], [8.706, 2.054, 17.489], [8.107, 3.654, 20.584], [6.361, 1.246, 22.595], [8.106, 7.647, 22.171], [9.855, 3.69, 22.541], [6.359, -0.19, 21.069], [1.022, 2.071, 18.188], [8.446, 10.152, 16.818], [9.634, 6.321, 16.859], [8.128, 8.856, 18.479], [6.351, 7.652, 18.889], [1.106, 2.398, 22.174], [6.418, 2.416, 18.62], [2.857, 5.06, 21.075], [9.851, 8.94, 22.542], [3.028, 7.39, 18.555], [2.568, 7.407, 15.342], [6.214, 4.87, 14.474], [9.717, 3.087, 14.872], [4.639, 9.064, 14.908], [0.203, 4.416, 13.646], [5.803, 7.895, 10.703], [7.923, 8.841, 15.127], [3.183, -0.13, 15.452], [1.108, 8.872, 14.831], [9.865, 7.576, 15.317], [7.909, 5.123, 16.986]]}, "run_times": ["melt and quench of 2 cells with the learned potential PET-MAD, 64 runs (154 atoms): 2,175 to 4,203 s each on 4 vCPUs (AMD EPYC, Intel Xeon).", "r²SCAN relaxation, 128 runs (154 atoms): 75 to 1,168 s each on 16 vCPUs (AMD EPYC, Intel Xeon).", "HSE06 single point, 4 runs (154 atoms): 345 to 671 s each on 16 vCPUs (AMD EPYC, Intel Xeon)."]}